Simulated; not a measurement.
{"formula": "CaMnTi2N4", "space_group": "Cmcm", "property": "band gap", "method": {"name": "HSE06, without phonons or spin–orbit coupling", "program": "dft", "known_error": "In our tests HSE06 left no gap in two magnets that are measured to have one of about 1 eV or more."}, "notes": ["The calculation keeps the crystal's symmetry, so it could miss a gap that needs orbitals or charges to order, or atoms to pair.", "The remaining notes are on the crystal's structure and ground state.", "r²SCAN can give a metal moments that are too large, or that the real one lacks, and can choose the wrong order."], "caution": "The crystal's structure or ground state is in some doubt; see the notes after the results.", "values": {"band_gap_eV": 0.0}, "structure": {"cell": {"a": 3.073, "b": 10.545, "c": 10.841}, "sites": [["Ca", "4c", 0, 0.1043, 0.25], ["Mn", "4c", 0, 0.8363, 0.25], ["Ti", "8f", 0, 0.3681, 0.0393], ["N", "4a", 0, 0, 0], ["N", "4c", 0, 0.4331, 0.25], ["N", "8f", 0, 0.263, 0.6067]], "relaxed_in": "r²SCAN", "starting_structure": "a calculated one from the Alexandria database"}, "ground_state": {"method": "r²SCAN", "program": "dft", "energy_above_hull_meV_per_atom": 107, "band_gap_eV": 0.0, "magnetic_order": "antiferromagnetic"}, "notes_on_the_results": {"notes": ["The remaining notes are on the crystal's structure and ground state.", "Without a U, r²SCAN may turn an insulating nitride with moments into a metal: in our tests HSE06 opened a gap of over 0.3 eV in 12 of 40 such metals."]}, "run_times": {"this_property": ["HSE06 single point with band energies, 2 runs (32 atoms, 60 k-points, bands at 12 k-points, spin-polarised): 99 s to 2.5 min each on 32 vCPUs (AMD EPYC).", "PBEsol+U single point, 2 runs (32 atoms, 8 k-points, spin-polarised): 13 to 15 s each on 4 vCPUs (AMD EPYC).", "PBEsol+U search for the lowest filling of the orbitals (32 atoms, 8 k-points, spin-polarised, light settings): 25 s on 4 vCPUs (AMD EPYC).", "Together these used 2.3 vCPU-hours."]}}